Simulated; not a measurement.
{"formula": "AgAu6Zn4", "space_group": "I-42m", "property": "orbital make-up of the electronic states", "method": {"name": "r²SCAN, with Löwdin's projections of the states", "program": "our DFT code", "known_error": "In our tests on 61 crystals, our DFT code and VASP agreed within 0.05 eV on a centre and 1 point on a share nine times in ten, but another choice of orbitals often changes a share by 10 to 60% of itself, and typically moves a centre by 0.1 eV, or by 0.3 for an early metal's d and 0.7 for a metal's p."}, "notes": ["Our DFT code projects the states on free atoms' orbitals, made orthogonal by Löwdin's method, and our own script averages over energy, so counts and shares are approximate.", "A shell's centre is the mean energy of the middle 80% of its filled states, over all its element's atoms, and its marks are the means around their 10% and 90% points. Its count includes its share of the bonds, so a formally empty shell has one too.", "In our tests against measurement (in arXiv:1505.05245 and arXiv:2007.11150), r²SCAN put the d states of Zn and Cd 1.6 to 3.2 eV too high.", "Energies are from the Fermi level, and states are counted down to −12 eV, or −17 for Zn 3d. A shell may have gaps between its marks, so its centre is a mean and needn't be a level. Weight in a distant band can pull a mark far out, and the centre too.", "Densities of states are of both spins, and are converged to about 5%, except beside narrow peaks and in dips. Those at the Fermi level are averaged over about 0.1 eV, so beside a steep edge they take in its tail.", "These states are calculated without spin–orbit coupling, which would split Au 5d."], "caution": "Some of these results are doubtful; see the notes after them.", "values": {"filled_shells": {"Ag 4d": {"electrons_per_atom": 9.8, "centre_eV": -5.24, "lower_mark_eV": -7.1, "upper_mark_eV": -3.4}, "Au 5d": {"electrons_per_atom": 9.8, "centre_eV": -4.71, "lower_mark_eV": -6.7, "upper_mark_eV": -3.4}, "Zn 3d": {"electrons_per_atom": 10.0, "centre_eV": -7.67, "lower_mark_eV": -8.0, "upper_mark_eV": -6.6}}, "states_at_the_fermi_level_per_eV_per_atom": 0.24, "mean_states_per_eV_per_atom_in_ranges_from_the_fermi_level": {"−1.5 to 0 eV": 0.25, "−0.3 to 0 eV": 0.22, "0 to 0.3 eV": 0.24, "0 to 1.5 eV": 0.28}, "shares_at_the_fermi_level_percent": {"Au 5d": 12, "Ag 4d": 2, "Zn 3d": 1, "the rest": 85}, "states_at_the_fermi_level_per_eV_per_atom_of_its_element": {"Ag 4d": 0.051, "Au 5d": 0.055, "Zn 3d": 0.006}}, "structure": {"cell": {"a": 5.344, "c": 13.415}, "sites": [["Ag", "2a", 0, 0, 0], ["Au", "4c", 0, 0.5, 0], ["Au", "8i", 0.2313, 0.2313, 0.1747], ["Zn", "8i", 0.2147, 0.2147, 0.3647]], "relaxed_in": "r²SCAN", "starting_structure": "a calculated one from the Alexandria database"}, "ground_state": {"method": "r²SCAN", "program": "our DFT code", "energy_above_hull_meV_per_atom": 93, "magnetic_order": "none"}, "notes_on_the_results": {"notes": ["Within 1.5 eV of the Fermi level the density of states, per eV and atom and averaged over about 0.1 eV, is highest (0.34) at +0.85 eV. Within 1.5 eV of the Fermi level it is lowest (0.20) at −0.25 eV.", "The rest of the states lies in shells that aren't named, such as most elements' outer s, or in no orbital, as between the atoms. At the Fermi level it is so large that the named shells are a poor description. Most metals' empty p shells aren't projected on, so their neighbours' counts and shares take in part of that weight."]}, "run_times": {"this_property": ["Our DFT code, r²SCAN single point with density of states (11 atoms, 7×7×7 k-mesh, 13×13×13 k-mesh for the density of states): 63 s on 16 vCPUs (Intel Xeon)."]}}